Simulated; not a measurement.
{"formula": "C6H34B20N2O2", "space_group": "P-1", "property": "band gap", "method": {"name": "HSE06, without phonons or spin–orbit coupling, but for the values that name the coupling", "program": "dft", "known_error": ""}, "notes": ["HSE06's band edges were sought on its k-mesh, at points where the ground state's bands lie at or near their edges, and where its own levels pointed to a narrower gap. So a place that symmetry doesn't fix is usually taken from those bands, and is only rough.", "Coordinates of k are in the reciprocal axes of the conventional cell."], "values": {"band_gap_eV": 3.9, "gap_type": "indirect", "valence_top_at": "zone-boundary point k = (0, 0.5, 0)", "conduction_bottom_at": "zone-boundary point k = (0.5, 0, 0)", "least_direct_gap_eV": 3.96, "least_direct_gap_at": "near k = (−0.19, 0.23, 0.17)", "band_gap_with_spin_orbit_eV": 3.9}, "structure": {"cell": {"a": 6.846, "b": 8.328, "c": 10.349, "alpha": 75.98, "beta": 86.15, "gamma": 76.45}, "sites": [["C", "2i", 0.0159, 0.2088, 0.1836], ["C", "2i", 0.1244, 0.8092, 0.9132], ["C", "2i", 0.1454, 0.3334, 0.1353], ["H", "2i", -0.0175, 0.2364, 0.5499], ["H", "2i", 0.0358, 0.8614, 0.9917], ["H", "2i", 0.0535, 0.4598, 0.1373], ["H", "2i", 0.0912, 0.5587, 0.6169], ["H", "2i", 0.106, 0.0441, 0.6149], ["H", "2i", 0.1103, 0.2475, 0.8274], ["H", "2i", 0.1445, 0.1376, 0.4561], ["H", "2i", 0.2119, 0.6847, 0.9635], ["H", "2i", 0.1957, 0.3348, 0.0327], ["H", "2i", 0.1906, 0.7642, 0.2883], ["H", "2i", 0.2245, 0.8906, 0.8656], ["H", "2i", 0.2736, 0.3067, 0.1999], ["H", "2i", 0.2695, 0.422, 0.3752], ["H", "2i", 0.3516, 0.8473, 0.5223], ["H", "2i", 0.4144, 0.5281, 0.8036], ["H", "2i", 0.4625, 0.8466, 0.0512], ["H", "2i", 0.4979, 0.0427, 0.2653], ["B", "2i", 0.2352, 0.4447, 0.6275], ["B", "2i", 0.2588, 0.2663, 0.764], ["B", "2i", 0.2791, 0.2357, 0.5976], ["B", "2i", 0.3495, 0.3964, 0.4786], ["B", "2i", 0.366, 0.747, 0.3025], ["B", "2i", 0.4148, 0.4154, 0.7509], ["B", "2i", 0.461, 0.7815, 0.4463], ["B", "2i", 0.4717, 0.1083, 0.7131], ["B", "2i", 0.4894, 0.2089, 0.836], ["B", "2i", 0.4977, 0.5612, 0.4206], ["O", "2i", 0.0236, 0.1256, 0.2994], ["N", "2i", 0.1216, 0.1571, 0.5511]], "relaxed_in": "r²SCAN+rVV10", "starting_structure": "a measured one from the Crystallography Open Database"}, "ground_state": {"method": "r²SCAN+rVV10", "program": "dft", "energy_above_hull_meV_per_atom": 183, "band_gap_eV": 3.23, "magnetic_order": "none"}, "notes_on_the_results": {"notes": ["Spin–orbit coupling doesn't change the gap in r²SCAN on this structure, and so is taken not to change HSE06's.", "The remaining notes are on the crystal's structure and ground state.", "Its volume ends 8% smaller than in the measured structure from which it began. The calculation leaves out thermal and zero-point expansion."]}, "run_times": {"this_property": ["HSE06 single point with band energies (64 atoms, 12 k-points, bands at 7 k-points): 24 s on 16 vCPUs (AMD EPYC).", "r²SCAN single point, 2 runs (64 atoms): 7 s (18 k-points) and 18 s (72 k-points) on 16 vCPUs (AMD EPYC).", "r²SCAN single point with band energies, 2 runs (64 atoms, 18 k-points): 15 s (bands at 44 k-points) and 24 s (bands at 81 k-points) on 16 vCPUs (AMD EPYC).", "r²SCAN+SOC single point with band energies (64 atoms, 18 k-points, with a search for the band edges over many further k-points): 38 s on 16 vCPUs (AMD EPYC).", "Together these used 34 vCPU-minutes.", "Of these, the runs added for a study of the band edges with spin–orbit coupling (methods run: r²SCAN, r²SCAN+SOC) used 27 vCPU-minutes.", "A calculation may also rest on runs that weren't added for it."]}}